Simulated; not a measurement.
{"formula": "Ca2Fe2O5", "space_group": "Fmmm", "property": "altermagnetism and spin splitting", "method": {"name": "r²SCAN+U (U = 2.5 eV on Fe)", "program": "dft", "known_error": "Its classing of a given order agreed with a second analysis for all 137 antiferromagnets in our tests, so it is as sure as the calculated order and structure."}, "notes": ["The remaining notes are on the crystal's structure and ground state.", "In our tests on oxides, the gap in r²SCAN with a U missed measured ones by 0.5 eV on average, and was about as often too wide as too narrow.", "r²SCAN+U can choose the wrong magnetic order, or give one to a crystal that really has none."], "structure": {"cell": {"a": 7.761, "b": 7.92, "c": 14.671}, "sites": [["Ca", "16m", 0, 0.2218, 0.1441], ["Fe", "8d", 0.25, 0, 0.25], ["Fe", "8g", 0.3177, 0, 0], ["O", "8f", 0.25, 0.25, 0.25], ["O", "8h", 0, 0.3305, 0], ["O", "8i", 0, 0, 0.2704], ["O", "16n", 0.2011, 0, 0.1093]], "relaxed_in": "r²SCAN+U (U = 2.5 eV on Fe)", "starting_structure": "a calculated one from the Alexandria database"}, "values": {"is_altermagnet": false, "largest_spin_moment_within_a_sphere_μB": 3.88, "best_other_order_less_best_altermagnet_meV_per_magnetic_atom": -38}, "measured": ["Measured on Ca2Fe2O5 (Pnma): ordered moment 4.5 μB (for Fe, 4.2 K)."], "ground_state": {"method": "r²SCAN+U", "program": "dft", "energy_above_hull_meV_per_atom": 18, "magnetic_order": "antiferromagnetic"}, "notes_on_the_results": {"notes": ["In the calculated order, spins are opposed in all of the Fe2–Fe2 pairs at 2.83 Å and in all of the Fe1–Fe2 pairs at 3.71 Å. An element's sites are numbered as they come in the structure. The real crystal's pattern can be another.", "It isn't an altermagnet, since a translation takes one spin's atoms to the other's, which makes the two spins' bands the same at every k-point. Of the orders that were searched, the best altermagnet lies 38 meV per Fe higher. That compares the best order of each sort on the structure and k-points of the search's rougher runs, and so leaves out what each gains by relaxing.", "The remaining notes are on the crystal's structure and ground state.", "The crystal lies 18 meV per atom above another structure of this formula, a measured one (COD 7229416) in space group Pnma."]}}